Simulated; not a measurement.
{"formula": "V2Fe", "space_group": "I4/mmm", "property": "magnetocrystalline anisotropy and orbital moments", "method": {"name": "r²SCAN with spin–orbit coupling, in the projected form, by second variation, summed by tetrahedra", "program": "dft", "known_error": "On 20 ferromagnetic metals in our tests, given their measured structures and orders, it had the measured easy direction for 16 and the anisotropy constant within a factor of two for 10, but another order can reverse its sign. r²SCAN has no unique form for spins that can tilt. On 60 random magnets with small cells, in the DFT code but with smearing, older PAW data and coarser k-meshes, the spin–orbit part in its multicollinear form, which we trust less, differed from the projected form's by a median of 21%, and had the other sign for 6. In the projected form, second variation came within 10% of self-consistent runs for 56 of the 58 of those that had both."}, "notes": ["In the calculated order, spins are opposed in all of the Fe–V pairs at 2.54 Å and in all of the V–V pairs at 2.57 Å. The real crystal's pattern can be another.", "The anisotropy is for 0 K, and includes the dipolar energy. We haven't tested the orbital moments against measurements.", "The remaining notes are on the crystal's structure and ground state.", "r²SCAN puts the magnetic metals Cr, Fe and Co too low in energy beside many of their compounds, so one that has been made can seem unstable, most of all where that element is among its competing phases.", "r²SCAN can give a metal moments that are too large, or that the real one lacks, and can choose the wrong order."], "values": {"anisotropy_constant_MJ_per_m3": 0.13, "anisotropy_energy_meV_per_magnetic_atom": 0.01, "easy_axis": "c", "direction_is_clear_of_the_k_point_error": true, "orbital_moments_μB": {"spins along c": {"V": -0.017, "Fe": 0.037}, "spins along a": {"V": -0.019, "Fe": 0.036}}}, "structure": {"cell": {"a": 2.962, "c": 8.769}, "sites": [["V", "4e", 0, 0, 0.3352], ["Fe", "2a", 0, 0, 0]], "relaxed_in": "r²SCAN", "starting_structure": "a guess, made by putting other elements into a structure that a learned potential had relaxed, and scaling its cell"}, "ground_state": {"method": "r²SCAN", "program": "dft", "energy_above_hull_meV_per_atom": 2, "magnetic_order": "antiferromagnetic"}, "notes_on_the_results": {"notes": ["Spin–orbit coupling is added to the collinear state by second variation. In r²SCAN the spin moments within atomic spheres are V ±1.20, Fe ±2.26 μB. The magnetic atoms are taken to be those of V and Fe.", "The easy axis is c. Spins at right angles to it, along a, cost 0.0100 meV per magnetic atom more, so K = 0.125 MJ/m³, to within about 0.013 from the k-points and how they are summed.", "In meV per magnetic atom, the energy along a less that along c is made of +0.0079 from spin–orbit coupling in second variation with smearing, +0.0009 from removing the smearing and +0.0013 from the dipolar fields between the atoms (without a sample's shape). Half the change in each element's spin–orbit energy is V +0.0098, Fe −0.0016. That splits what two elements cause together equally between them, and would add up to the first part if second order were exact.", "Orbital moments are means over a site's atoms, projected on orthogonalised (Löwdin) atomic orbitals, in second variation, and positive where parallel to the atom's spin.", "The dipolar part is summed over the spin density of the run without spin–orbit coupling. It leaves out each atom's field on itself, taking an atom to be all the points that lie nearest to it. With touching spheres as the atoms, it would be +0.0020 meV per magnetic atom, in place of +0.0013.", "In its projected form, r²SCAN sees the spin density only along the direction that is being tested, so a tilt of the spins away from that direction has no exchange field.", "The finest k-mesh has 3,888 points. The directions' energies are summed on it by tetrahedra, which have no smearing but converge more slowly with the k-mesh. The density, the spin and orbital moments and the elements' shares have a Gaussian smearing of 0.1 eV. The PAW data and the cutoff, of 561 eV, are the defaults of the DFT code."]}, "run_times": {"this_property": ["r²SCAN single point (6 atoms, 486 k-points, spin-polarised): 8 s on 4 vCPUs (Intel Xeon).", "NumPy and SciPy, dipolar sum over the spin density: 2 s on 4 vCPUs (Intel Xeon).", "r²SCAN single point with force-theorem magnetic anisotropy, continued from the converged state (6 atoms, 486 k-points, 3,888-point k-mesh for the non-self-consistent bands, spin-polarised): 1.9 min on 4 vCPUs (Intel Xeon).", "Together these used 8.5 vCPU-minutes."]}}